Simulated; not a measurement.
{"formula": "Sb", "space_group": "Pm-3m", "property": "phonon spectrum", "method": {"name": "harmonic phonons by finite displacements in r²SCAN+rVV10", "program": "Our DFT code for the forces and phonopy 4.13 for the interpolation, with our own scripts for the force constants and sums", "known_error": "In our tests of r²SCAN, 11 of 136 crystals with a measured structure had an imaginary mode, and in 7 crystals whose lowest mode was at 20i to 73i cm⁻¹, VASP's lay within 9 cm⁻¹ of it."}, "notes": ["The force constants are from frozen waves at 14 distinct wavevectors, on a superlattice that is at least 17 Å across.", "The electrons are smeared by 0.15 eV, which weakens any anomaly that comes from the Fermi surface.", "The zone's boundary is listed only where a wave doubles the cell.", "In a metal an imaginary mode can depend on the functional: in our test on a compound without moments, one of about 70i cm⁻¹ in r²SCAN was a real 75 in PBEsol.", "The k-points can move a metal's low modes far: in our tests a denser mesh raised one by half in one metal, and made a large imaginary one real in another.", "The dispersion's lines are in the reciprocal axes of the conventional cell, and run from Γ up to the wave that doubles the primitive cell. A point with * is interpolated, which is least sure for the lowest branches, and can make a real mode imaginary.", "A negative frequency is an imaginary one.", "The values leave out spin–orbit coupling.", "The remaining notes are on the crystal's structure and ground state.", "A measured crystal that otherwise matches it is reported with a distortion to a lower symmetry, which the calculated one lacks.", "A real form can lie above another if it is made at high pressure or temperature. DFT can also misrank two forms, as r²SCAN puts rutile above anatase, and hcp Co above bcc."], "caution": "Some of these results are doubtful; see the notes after them.", "values": {"has_imaginary_modes": true, "most_imaginary_frequency_cm-1": -120, "most_imaginary_at": "R", "highest_frequency_cm-1": 156, "frequencies_at_zone_boundary_cm-1": {"R": [-120, -120, -120], "X": [41, 41, 84], "M": [57, 87, 87]}, "dispersion_cm-1": {"(ζ, 0, 0)": {"ζ = 0": [0, 0, 0], "ζ = 1/8*": [28, 28, 53], "ζ = 1/4": [36, 36, 104], "ζ = 3/8*": [48, 48, 112], "ζ = 1/2": [41, 41, 84]}, "(ζ, ζ, 0)": {"ζ = 0": [0, 0, 0], "ζ = 1/8*": [40, 55, 67], "ζ = 1/4": [50, 102, 119], "ζ = 3/8*": [64, 105, 126], "ζ = 1/2": [57, 87, 87]}, "(ζ, ζ, ζ)": {"ζ = 0": [0, 0, 0], "ζ = 1/8": [62, 62, 79], "ζ = 1/4": [110, 110, 134], "ζ = 3/8": [120, 120, 137], "ζ = 1/2": [-120, -120, -120]}}, "density_of_states": {"bin_width_cm-1": 10, "percent_of_modes": [0, 0, 0, 2, 4, 11, 12, 9, 11, 10, 11, 12, 10, 4, 2, 0], "percent_imaginary": 1.1}, "mean_frequency_cm-1": null, "zero_point_energy_meV_per_atom": null, "vibrational_entropy_J_per_K_mol_atoms": null, "isochoric_heat_capacity_J_per_K_mol_atoms": null}, "structure": {"cell": {"a": 3.072}, "sites": [["Sb", "1a", 0, 0, 0]], "relaxed_in": "r²SCAN+rVV10", "starting_structure": "a calculated one from the Materials Project"}, "measured": ["The measured heat capacity is 25.2 J/(K·mol of atoms), at 298.15 K, for the crystal whose published structure has space group R-3m (quoted by the CRC Handbook of Chemistry and Physics, 2000).", "The measured standard entropy is 45.7 J/(K·mol of atoms), at 298.15 K, for the crystal whose published structure has space group R-3m (quoted by the CRC Handbook of Chemistry and Physics, 2000).", "The measured highest Raman-active phonon that isn't an LO mode is 150 cm⁻¹, at room temperature, by Raman spectroscopy, on crystalline antimony of 99.999% purity, for the crystal whose published structure has space group R-3m (Wang et al., arXiv:cond-mat/0608676, 2006).", "A measured heat capacity is at constant pressure, and so tends to lie above one at constant volume. It also includes any share of the spins and of the conduction electrons.", "A measured entropy includes any share of the spins and of the conduction electrons, and what expansion adds, which a value at a fixed volume leaves out.", "A measured frequency includes anharmonicity, which a harmonic one leaves out, and a mode that the measurement doesn't see can lie higher."], "ground_state": {"method": "r²SCAN+rVV10", "program": "our DFT code", "energy_above_hull_meV_per_atom": 46, "magnetic_order": "none"}, "notes_on_the_results": {"notes": ["The imaginary modes weren't calculated again with more k-points, although too few can make one where the bands are steep.", "There are imaginary modes at 1 of the 14 wavevectors that were calculated. The lowest calculated mode is 120i cm⁻¹ at R. So the crystal, as calculated, would distort at 0 K, unless zero-point motion prevents it. Heat can make such a structure stable, which harmonic phonons can't show.", "The sums over the modes don't count as values, since they need every mode to be real. With every imaginary mode, which is 1.1% of all, taken as a real one of the same size, the sums over the zone give a mean frequency of 89 cm⁻¹, a zero-point energy of 16.6 meV per atom, and at 298 K an entropy of 47.5 and a heat capacity of 24.5 J/(K·mol of atoms).", "The remaining notes are on the crystal's structure and ground state.", "Another structure of this formula, a measured one (COD 9009655) in space group R-3m, whose strongest bonds, judged by their lengths, form layers, lies 45 meV per atom below the crystal."]}, "run_times": {"this_property": ["Our DFT code, r²SCAN+rVV10 single point, 3 runs (1 atom, 8,192 k-points): 5 to 7 s each on 4 vCPUs (AMD EPYC), summing to 18 s.", "Our DFT code, r²SCAN+rVV10 single point, 13 runs: from 8 s (2 atoms, 16×16×16 k-mesh) to 50 s (8 atoms, 1,024 k-points) on 16 vCPUs (AMD EPYC), summing to 6.3 min.", "phonopy, phonon spectrum and thermal properties from given force constants (1 atom): 2 s on 4 vCPUs (AMD EPYC).", "phonopy, phonon density of states from given force constants (1 atom): 2 s on 4 vCPUs (AMD EPYC).", "phonopy, phonon dispersion from given force constants (1 atom): 1 s on 4 vCPUs (AMD EPYC).", "Together these used 1.7 vCPU-hours."]}}